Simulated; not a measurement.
{"material": "amorphous SiO₂/largely crystalline HfO₂ with an oxide layer of 75% Pb and 25% Ce", "family": "dipole layers between amorphous silica and largely crystalline hafnia", "design": {"dopant": "Pb", "codopant": "Ce", "share": 25}, "added_cations_1e14_per_cm2": {"Ce": 1.81, "Pb": 5.44}, "method": "Learned potentials made this structure. NEP89 quenched the two films, and PET-MAD relaxed them, and then, with every mass set to 25 u, melted the middle of the stack at 5000 K, held it at 3200 K for 4.5 ps, cooled it to 1400 K in 9 ps and then to 100 K, and relaxed it. r²SCAN at 500 eV (PAW, Γ point, dipole correction) then relaxed it for up to 12 steps, towards 0.12 eV/Å. Atoms tagged 0 stayed where the potentials put them, and those tagged 2 moved as one body. The undoped stacks' and crystalline oxides' values were calculated beforehand in the DFT code, with the same PAW files. A threshold shift is the vacuum step of a blank, which is the same stack with a layer of HfO₂, less this stack's.", "check_against_measurements": "This method missed its check: for six elements, differences between mean shifts were 0.32 V off, where 0.25 was allowed and predicting no change gives 0.44. That supports a large change's direction, and not its size. The other quantities are unchecked. No measured shift was compared for Ce. No measured shift was compared for Pb.", "limits": "There is no silicon channel, gate metal or fixed charge, and the layer was put at the interface by hand. The potentials have no explicit long-range electrostatics. PET-MAD's energies favour large dipoles more than r²SCAN's do, so it probably exaggerates differences between layers. The slab's free faces can set its gap. The melt's height is fixed by an assumed volume for each oxide, which the added thickness mostly repeats.", "note": "This is one small glass. Its step scatters from glass to glass by 0.6 to 1.2 V, depending on the layer, so only the mean of many is a prediction. A state's shares are as the DFT code divides it among the atoms, and another division would give other shares.", "zero_of_the_shifts": "The blank only adds HfO₂ to HfO₂, which should shift nothing, yet its vacuum step lies 0.26 ± 0.05 V from that of the stack with no layer, for an unknown cause. So the zero of these shifts is unsure by about that much, and those from the blank were mostly more negative than the measured ones.", "threshold_shift_of_all_cells_V": {"mean": -0.707, "standard_error": 0.065, "cells": 122, "mean_from_the_stack_with_no_layer": -0.448}, "r2SCAN": {"vacuum_step_hafnia_less_silica_eV": 0.164, "slab_gap_eV": 1.29, "highest_filled_state_shares": {"O": 0.95, "Si": 0.0, "Hf": 0.04, "Ce": 0.0, "Pb": 0.01}, "lowest_empty_state_shares": {"O": 0.04, "Si": 0.0, "Hf": 0.0, "Ce": 0.95, "Pb": 0.0}, "threshold_shift_V": -1.515, "largest_force_left_eV_per_angstrom": 0.117, "dopants": {"Ce": {"effective_coordination_number": 6.2, "oxygen_bond_angstrom": 2.328, "share_of_its_oxygens_on_Si": 0.08, "share_of_its_oxygens_on_Hf": 0.85}, "Pb": {"effective_coordination_number": 3.16, "oxygen_bond_angstrom": 2.26, "share_of_its_oxygens_on_Si": 0.0, "share_of_its_oxygens_on_Hf": 0.94}}, "Si_O_Si_bridges": 47, "oxygens_on_one_Si": 2, "O_O_bonds": 0}, "structure_from_the_learned_potentials": {"cell_angstrom": [10.5, 10.5, 30.0], "elements": "O O O O Si O O Si O Si O Si O O O O O Si Si O O Si Si Si O Si O O O Si O O O Si Si O O O Si O Si O O Si O Si O O Si O O O O O Si O O O O O O Si O Si Si O O O Si O O Si O O Hf O O O O O Hf O Hf Hf O O O Hf Hf O Hf Hf O O Hf Hf O O O O O O O O O Hf O O Hf Hf O O O O O O O Hf O O O Hf Hf Hf O Hf Hf O O O Hf O O O Hf O O O Hf O Hf O Hf O O Ce O Pb O O Pb Pb O O O Pb O Pb O Pb O Ce", "tags": "111010101100111010101010011111110101000001110000000000011001110011110001112212122212112122222111111122121221212212112121112111222212211221112122111111111111111111", "positions_angstrom": [[2.224, 5.609, 11.813], [7.722, 8.361, 9.868], [9.655, 2.21, 12.277], [5.884, 2.443, 5.768], [0.491, 1.446, 11.691], [0.564, 1.267, 5.683], [7.021, 1.661, 12.269], [8.22, 1.629, 8.568], [8.685, 6.002, 9.717], [2.87, 5.946, 10.381], [4.979, 0.571, 7.533], [3.121, 4.092, 7.951], [6.435, 9.532, 11.912], [0.292, 8.838, 10.149], [0.826, 7.768, 12.575], [8.508, 2.124, 5.528], [8.968, 8.922, 12.114], [9.2, 8.319, 6.145], [1.493, 8.241, 9.249], [8.0, 7.351, 5.539], [5.699, 0.894, 10.123], [5.835, 0.018, 8.786], [7.573, 8.417, 11.476], [1.862, 1.843, 9.045], [3.276, 1.653, 5.899], [4.206, 8.023, 9.244], [8.393, 2.045, 10.082], [3.309, 4.746, 9.421], [7.926, 7.605, 16.571], [0.889, 6.115, 12.632], [7.904, 4.157, 11.608], [1.627, 6.68, 9.639], [7.012, 6.582, 7.816], [8.501, 5.652, 11.301], [3.934, 6.487, 6.438], [2.917, 8.965, 9.576], [9.583, 1.3, 7.765], [5.411, 6.386, 5.743], [4.66, 1.943, 6.718], [0.157, 7.94, 5.496], [6.974, 6.236, 6.215], [0.51, 10.412, 12.201], [3.096, 1.968, 10.158], [8.211, 2.56, 11.581], [1.915, 0.639, 7.953], [9.534, 1.0, 6.161], [1.792, 3.168, 8.083], [2.84, 7.321, 5.578], [8.152, 7.243, 8.776], [7.395, 0.229, 8.38], [2.162, 9.77, 5.692], [4.149, 7.168, 7.879], [7.429, 4.682, 5.896], [3.195, 5.057, 6.663], [1.643, 8.293, 6.075], [4.43, 0.96, 12.284], [4.182, 6.938, 10.468], [9.048, 9.944, 5.894], [7.467, 2.858, 7.81], [7.486, 6.821, 11.926], [3.803, 3.51, 12.522], [5.899, 0.592, 11.688], [4.41, 3.12, 7.807], [1.981, 0.748, 6.308], [3.345, 2.156, 11.795], [0.598, 1.613, 10.074], [5.454, 9.0, 9.099], [9.963, 5.673, 11.976], [7.337, 3.072, 6.202], [9.196, 7.953, 7.748], [1.437, 8.235, 7.672], [0.048, 8.94, 11.761], [2.264, 3.365, 18.864], [0.436, 8.552, 20.843], [2.193, 0.476, 24.076], [0.44, 6.875, 24.5], [2.325, 0.845, 18.741], [2.196, 9.723, 22.492], [0.23, 0.548, 20.277], [5.694, 9.73, 22.488], [9.192, 0.478, 24.074], [5.693, 7.204, 22.689], [9.097, 9.795, 20.445], [5.693, 0.48, 24.073], [4.066, 5.592, 19.729], [0.245, 1.393, 17.217], [5.693, 1.954, 22.683], [2.842, 3.908, 14.363], [7.444, 8.317, 22.972], [7.444, 4.435, 24.445], [5.692, 5.73, 24.077], [0.444, 3.063, 22.974], [3.944, 4.434, 24.449], [0.519, 3.344, 20.854], [7.4, 7.281, 18.565], [0.586, 2.137, 19.154], [1.132, 5.38, 14.024], [5.46, 0.689, 18.774], [1.743, 5.833, 18.498], [7.489, 3.389, 20.771], [0.443, 4.433, 24.446], [9.194, 7.198, 22.68], [9.206, 8.736, 18.691], [7.446, 6.877, 24.499], [7.567, 0.507, 20.243], [7.444, 3.067, 22.972], [2.193, 7.196, 22.686], [9.091, 4.568, 15.874], [3.942, 8.315, 22.976], [9.19, 4.72, 20.249], [7.443, 9.685, 24.447], [0.442, 9.682, 24.443], [3.916, 0.559, 20.738], [2.193, 1.946, 22.685], [2.715, 5.293, 15.992], [3.916, 8.602, 20.849], [3.941, 6.876, 24.504], [5.733, 4.652, 20.449], [9.194, 1.949, 22.685], [7.456, 8.509, 20.82], [3.924, 3.329, 20.908], [2.192, 4.782, 20.327], [3.942, 3.066, 22.974], [2.244, 1.348, 16.544], [3.16, 1.924, 14.733], [2.277, 9.854, 20.376], [2.192, 5.726, 24.078], [5.692, 4.482, 22.491], [3.942, 1.626, 24.5], [3.944, 9.684, 24.449], [3.993, 1.965, 19.302], [7.442, 1.627, 24.498], [9.19, 9.726, 22.489], [7.281, 5.854, 20.08], [5.651, 9.761, 20.283], [9.194, 4.476, 22.488], [0.443, 1.624, 24.504], [2.786, 10.043, 16.193], [0.437, 7.316, 19.14], [6.134, 5.894, 17.447], [9.193, 5.729, 24.072], [9.32, 6.106, 18.663], [0.444, 8.312, 22.971], [2.195, 4.475, 22.493], [1.201, 3.16, 15.562], [4.204, 4.848, 17.444], [3.908, 2.337, 17.173], [9.572, 9.041, 16.407], [9.574, 3.434, 18.741], [4.738, 4.089, 15.226], [7.212, 5.852, 15.415], [5.238, 1.92, 15.335], [5.834, 8.495, 18.715], [0.45, 7.407, 16.833], [2.01, 8.638, 18.8], [9.601, 2.4, 15.458], [0.444, 5.878, 20.643], [7.365, 2.016, 18.648], [5.508, 3.465, 18.837], [3.483, 8.29, 17.217], [1.798, 2.069, 12.391], [0.507, 5.31, 16.569]]}, "structure_after_r2SCAN": {"cell_angstrom": [10.5, 10.5, 30.0], "elements": "O O O O Si O O Si O Si O Si O O O O O Si Si O O Si Si Si O Si O O O Si O O O Si Si O O O Si O Si O O Si O Si O O Si O O O O O Si O O O O O O Si O Si Si O O O Si O O Si O O Hf O O O O O Hf O Hf Hf O O O Hf Hf O Hf Hf O O Hf Hf O O O O O O O O O Hf O O Hf Hf O O O O O O O Hf O O O Hf Hf Hf O Hf Hf O O O Hf O O O Hf O O O Hf O Hf O Hf O O Ce O Pb O O Pb Pb O O O Pb O Pb O Pb O Ce", "tags": "111010101100111010101010011111110101000001110000000000011001110011110001112212122212112122222111111122121221212212112121112111222212211221112122111111111111111111", "positions_angstrom": [[2.238, 5.617, 11.836], [7.72, 8.367, 9.854], [9.702, 2.252, 12.256], [5.884, 2.443, 5.768], [0.546, 1.496, 11.694], [0.564, 1.267, 5.683], [7.058, 1.682, 12.241], [8.22, 1.629, 8.568], [8.71, 6.018, 9.72], [2.876, 5.948, 10.398], [4.979, 0.571, 7.533], [3.121, 4.092, 7.951], [6.469, 9.548, 11.902], [0.305, 8.897, 10.118], [0.885, 7.838, 12.53], [8.508, 2.124, 5.528], [9.005, 8.967, 12.077], [9.2, 8.319, 6.145], [1.504, 8.26, 9.251], [8.0, 7.351, 5.539], [5.735, 0.91, 10.108], [5.835, 0.018, 8.786], [7.609, 8.439, 11.466], [1.862, 1.843, 9.045], [3.276, 1.653, 5.899], [4.214, 8.021, 9.247], [8.418, 2.066, 10.07], [3.289, 4.758, 9.412], [8.546, 7.627, 16.344], [0.927, 6.189, 12.666], [7.953, 4.183, 11.607], [1.636, 6.708, 9.67], [7.012, 6.582, 7.816], [8.546, 5.682, 11.314], [3.934, 6.487, 6.438], [2.932, 8.974, 9.569], [9.583, 1.3, 7.765], [5.411, 6.386, 5.743], [4.66, 1.943, 6.718], [0.157, 7.94, 5.496], [6.974, 6.236, 6.215], [0.556, 10.461, 12.192], [3.121, 1.934, 10.11], [8.252, 2.585, 11.57], [1.915, 0.639, 7.953], [9.534, 1.0, 6.161], [1.792, 3.168, 8.083], [2.84, 7.321, 5.578], [8.152, 7.243, 8.776], [7.395, 0.229, 8.38], [2.162, 9.77, 5.692], [4.149, 7.168, 7.879], [7.429, 4.682, 5.896], [3.195, 5.057, 6.663], [1.643, 8.293, 6.075], [4.451, 0.941, 12.23], [4.193, 6.936, 10.465], [9.048, 9.944, 5.894], [7.467, 2.858, 7.81], [7.53, 6.851, 11.927], [3.931, 3.558, 12.314], [5.933, 0.606, 11.675], [4.41, 3.12, 7.807], [1.981, 0.748, 6.308], [3.411, 2.161, 11.738], [0.61, 1.648, 10.074], [5.456, 9.0, 9.09], [10.003, 5.722, 12.002], [7.337, 3.072, 6.202], [9.196, 7.953, 7.748], [1.437, 8.235, 7.672], [0.085, 8.999, 11.734], [2.803, 3.48, 18.681], [1.008, 8.647, 20.663], [2.763, 0.578, 23.89], [1.011, 6.976, 24.314], [2.839, 0.951, 18.492], [2.767, 9.824, 22.306], [0.805, 0.64, 20.134], [6.264, 9.832, 22.302], [9.762, 0.579, 23.888], [6.264, 7.305, 22.503], [9.658, 9.89, 20.269], [6.263, 0.582, 23.887], [4.619, 5.69, 19.538], [0.639, 1.532, 17.125], [6.263, 2.055, 22.497], [3.217, 3.98, 14.262], [8.014, 8.418, 22.786], [8.014, 4.536, 24.259], [6.263, 5.831, 23.891], [1.015, 3.164, 22.788], [4.515, 4.535, 24.263], [1.093, 3.45, 20.684], [7.963, 7.372, 18.329], [1.14, 2.231, 19.03], [1.192, 5.572, 14.094], [6.051, 0.835, 18.594], [2.317, 5.952, 18.345], [8.04, 3.49, 20.558], [1.013, 4.534, 24.26], [9.764, 7.3, 22.494], [9.776, 8.804, 18.509], [8.017, 6.978, 24.313], [8.164, 0.628, 20.036], [8.014, 3.168, 22.786], [2.763, 7.297, 22.5], [9.45, 4.586, 15.827], [4.512, 8.416, 22.79], [9.737, 4.835, 20.08], [8.014, 9.786, 24.261], [1.012, 9.784, 24.257], [4.444, 0.667, 20.504], [2.764, 2.047, 22.499], [3.049, 5.338, 15.861], [4.492, 8.701, 20.644], [4.511, 6.977, 24.318], [6.29, 4.73, 20.254], [9.765, 2.05, 22.499], [8.034, 8.623, 20.66], [4.503, 3.426, 20.702], [2.731, 4.88, 20.169], [4.513, 3.168, 22.788], [2.593, 1.46, 16.36], [3.603, 2.04, 14.576], [2.858, 9.929, 20.179], [2.763, 5.828, 23.892], [6.263, 4.583, 22.304], [4.513, 1.727, 24.314], [4.515, 9.785, 24.263], [4.539, 2.064, 19.074], [8.012, 1.729, 24.312], [9.761, 9.828, 22.303], [7.844, 5.936, 19.833], [6.227, 9.849, 20.076], [9.764, 4.577, 22.302], [1.013, 1.725, 24.318], [2.554, 10.134, 15.788], [0.999, 7.433, 18.99], [6.594, 6.026, 17.229], [9.763, 5.83, 23.886], [9.928, 6.184, 18.432], [1.014, 8.413, 22.785], [2.766, 4.576, 22.307], [1.582, 3.209, 15.431], [4.638, 5.019, 17.318], [4.367, 2.402, 16.962], [10.149, 9.178, 16.23], [10.178, 3.586, 18.575], [5.121, 4.255, 15.019], [7.664, 5.935, 15.23], [5.722, 2.125, 15.23], [6.513, 8.641, 18.518], [1.074, 7.544, 16.652], [2.537, 8.75, 18.58], [9.941, 2.44, 15.389], [0.986, 5.984, 20.479], [7.928, 2.126, 18.448], [6.028, 3.596, 18.589], [3.337, 8.3, 16.585], [1.875, 2.106, 12.368], [0.865, 5.32, 16.524]]}, "run_times": ["melt and quench of 2 cells with the learned potential PET-MAD, 64 runs (162 atoms): 2,190 to 7,304 s each on 4 vCPUs (AMD EPYC, Intel Xeon).", "r²SCAN relaxation, 128 runs (162 atoms): 320 to 14,587 s each on 16 vCPUs (AMD EPYC, Intel Xeon).", "HSE06 single point, 3 runs (162 atoms): 591 to 923 s each on 16 vCPUs (AMD EPYC)."]}